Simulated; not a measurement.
{"step": "Rh(CH2CHCH2)(CO)2* → Rh(CH2CHCH)(CO)2* + H*", "covered_by": "CH2CHCH2*, 2 in the cell, or 1.9 a nm²", "face": "Rh(211)", "about": "Part of a network of reactions for the thermal atomic layer deposition of Rh on itself. The slab was cut from the crystal at rev-vdW-DF2's lattice (a = 3.811 Å), and is 8.4 Å thick, with its lowest 50% of atoms held. It has (111) terraces three atoms wide, between (100) steps. In rev-vdW-DF2's tests of this slab with Cl, CO and an adatom, a finer k-mesh than the energies' moved an energy of adsorption by up to 0.02 eV (1.3%), a wider cell (where the site was the same) by 0.006 eV (0.4%), and more held layers by 0.03 eV (1.7%), where the percentages are of those energies' mean size. The clean slab has no moment in rev-vdW-DF2, but r²SCAN+rVV10 has a magnetic state that is 2 meV an atom lower, which isn't used.", "method": "Plane-wave PAW DFT in our DFT code. rev-vdW-DF2 made the structures and vibrations, from starts that learned potentials proposed, and r²SCAN+rVV10, optB88-vdW and RPBE are single points on those structures. optB88-vdW is close kin to rev-vdW-DF2, so their agreement shows little. RPBE has no dispersion, so it binds large fragments too weakly, to the slab and to each other. A star marks what is adsorbed. Energies are electronic, with no zero-point energy unless they say so. PET-MAD ran with D3 dispersion. The slab is Rh72, with its lowest 36 atoms held, in a cell of 1.07 nm² by 25 Å, with a dipole correction. Its k-mesh is 2×2 shifted for structures and 3×3 for energies, which are extrapolated from a Gaussian smearing of 0.2 eV. Each energy had a search for lower electronic states. rev-vdW-DF2's also tested for a magnet, and the other methods have spin only where it found one. In a bond or a structure the slab's atoms are marked (s) and the layer's (l), and z is from the slab's highest atom under the layer alone. Atoms count as bonded within 1.22 times the sum of their covalent radii plus 0.1 Å, and hollows of different stacking aren't told apart. Wavenumbers are with the slab held still, so by the reduced mass the stretch of a bond to one of its atoms is too low, by up to about half where that atom is much the lighter. The layer is held still too, so the stretch of a heavy atom's bond to one of its light atoms can be several times too low. The layer's copies are spectators, and whatever the equation names is added to them. Every structure has that same count, which stay whole on the slab but are arranged anew, and its energy is taken against the layer alone, as its own search arranged it, which needn't be the lowest way. What is added can squeeze the spectators into the rest of a small cell, which can cost more than on a wide face at this coverage. Only a metal atom that is added, bare or in a complex, may bond to spectators, and not if one of its ligands is their like. Any other bond to one counts as another species, and so as another step. Whether such a layer would form, or last at a process's temperature, isn't tested here. Each reactant and product is at its lowest found, in a cell of its own with the whole layer. But Rh(CH2CHCH2)(CO)2* was sought by landing the free molecule, so a lower form may lie behind a barrier. A path may pass through such a form, and the values still count from the given one.", "the_layer_alone_in_rev-vdW-DF2": {"copies_by_their_bonds": {"C to 1 Rh (×2); C to 2 Rh": 2}}, "search": "The learned potential PET-MAD began 18 scans and 40 guesses with the bonds half made, tried tops in 64 further arrangements of the spectators, and refined the lowest. DFT tried 3 of its lowest paths, and a lower one may exist. Moves between sites, of the spectators too, are taken to be faster than the step.", "known_errors": ["Against 15 barriers of small molecules on Ru, Rh, Ir and NiAl, derived from measurements (three are those of functionals that match molecular beams, one of them RPBE), the mean absolute error was 0.41 eV (46% of the mean size) in rev-vdW-DF2, 0.50 (55%) in r²SCAN+rVV10, 0.35 (39%) in optB88-vdW and 0.16 (18%) in RPBE. On average rev-vdW-DF2 put the 7 from the gas 0.56 eV (77%) too low, the 5 splittings on the surface 0.29 eV (31%) too low and the 3 recombinations 0.28 eV (22%) too high. In rev-vdW-DF2, 29 differences between them of over 0.2 eV (0.87 on average) were 58% off, and 86% had the right sign. So rev-vdW-DF2 missed our pass mark (0.2 eV and 25%, with differences under 50% off and 85% right in sign). RPBE met it. Trends between faces are barely tested. No measured case had a halogen, a precursor or a large ligand, or was on Mo or a silicide.", "In all 26 whole reactions that were checked against tabulated enthalpies (of metal halides, carbonyls and RuO₄), all four methods put the way from the gaseous precursor to the film too far uphill, by a mean 1.6 to 1.9 eV a molecule (47% to 57% of the mean size). Their spread doesn't show this error, and how it's shared among the steps is unknown.", "That check is of clean faces. Among spectators only two values were checked, water's binding among O on Ru and CO's barrier to burning among O on Rh (with 0.44 of a layer, against the measured 0.5), and the mean absolute error was 0.18 eV (20% of the mean size) in rev-vdW-DF2, 0.33 (37%) in r²SCAN+rVV10, 0.18 (21%) in optB88-vdW and 0.27 (30%) in RPBE. These are too few for a pass.", "A lower arrangement may exist. A fragment that is no step's reactant has seldom had such a start.", "Of 161 random states and tops on covered faces, a search twice as long from another seed found one lower by over 0.1 eV for 29 (18%), by 1.12 eV at most, and only a higher one for 25. It found one for 1 of the 2 that had none.", "In 14 random cases with no spin in the narrower cells, VASP's r²SCAN+rVV10 gave the saddles' heights over their two ends within 0.008 eV of this program's on average (1.0% of their mean size), and 0.04 eV at worst."], "outcome": "The top is a saddle that was converged on DFT's forces, with a negative curvature along its mode. DFT relaxations from its two sides gave the structures before and after it. Those could stop at 0.05 eV/Å, so either may be a shelf and no true minimum.", "top_above_the_reactants_eV": {"covered": {"rev-vdW-DF2": 0.32, "r²SCAN+rVV10": 0.26, "optB88-vdW": 0.39, "RPBE": 0.42, "range": "0.16 eV, 46% of their mean size (0.13 eV without RPBE)"}, "clean": {"rev-vdW-DF2": 0.38, "r²SCAN+rVV10": 0.4, "optB88-vdW": 0.41, "RPBE": 0.44}}, "top_above_the_free_molecule_eV": {"covered": {"rev-vdW-DF2": -3.24, "r²SCAN+rVV10": -3.82, "optB88-vdW": -3.12, "RPBE": -0.52, "range": "3.30 eV, 123% of their mean size (0.70 eV without RPBE)", "signs": "agree"}, "clean": {"rev-vdW-DF2": -3.91, "r²SCAN+rVV10": -4.5, "optB88-vdW": -3.76, "RPBE": -1.86}}, "rise_of_the_top_from_the_clean_face_eV": {"rev-vdW-DF2": 0.68, "r²SCAN+rVV10": 0.68, "optB88-vdW": 0.64, "RPBE": 1.34, "range": "0.70 eV, 84% of their mean size (0.04 eV without RPBE)", "signs": "agree"}, "entrance": "PET-MAD pressed the molecule through the layer onto the slab and lifted it off in several ways, and DFT relaxed only the highest point of the lowest one or two, with the height of its centre held and springs that keep its bonds from stretching far, which can raise it. A point whose layer then moved by over 0.8 Å is passed over, so the easiest way in may be lower. It lay 4.6 Å from the slab, and at -0.24 eV against the free molecule in rev-vdW-DF2. So no clear barrier over the gas was seen, but the potential may hide one further in.", "rates": {"about": "By transition-state theory, at kT/h over the highest in free energy of the top and the two sides, with no tunnelling, diffusion or count of equivalent paths. Where two fragments meet, a constant is per site, and is to be multiplied by both coverages. The adsorbate's atoms vibrate harmonically on a rigid slab, with imaginary modes and those under 50 cm⁻¹ raised to that, which understates the entropy of what is loosely bound. They leave out the layer's own vibrations and the entropy of its arrangements. The products apart have no energy here, so no rise to them is counted.", "°C": [200, 300, 400], "forward": {"rev-vdW-DF2_zero_point_change_to_the_top_eV": -0.1, "rev-vdW-DF2_prefactor_over_the_top_at_300_°C_per_s": "2.3e+12", "log10_rate_constant_per_s": {"rev-vdW-DF2": [10.0, 10.5, 10.8], "r²SCAN+rVV10": [10.6, 10.9, 11.2], "optB88-vdW": [9.2, 9.8, 10.2], "RPBE": [9.0, 9.6, 10.0], "range": [1.6, 1.3, 1.2], "range_without_RPBE": [1.4, 1.1, 1.0]}}, "from_the_gas": {"about": "Of an ideal gas that is trapped at every collision, and then either leaves or takes this step, on 15 sites a nm². It assumes a free way to where the path begins, which may be a ready hole in the layer, so the real chance may be orders of magnitude lower.", "collisions_per_site_and_s_at_10_Pa": [5700.0, 5200.0, 4800.0], "log10_chance_per_collision_if_the_way_in_is_free": {"rev-vdW-DF2": [0.0, 0.0, 0.0], "r²SCAN+rVV10": [0.0, 0.0, 0.0], "optB88-vdW": [0.0, 0.0, 0.0], "RPBE": [-0.3, -1.1, -1.8], "range": [0.3, 1.1, 1.8], "range_without_RPBE": [0.0, 0.0, 0.0]}}}, "in_rev-vdW-DF2": {"apart": {"Rh(CH2CHCH2)(CO)2*": "Rh to 5 Rh; C to 1 Rh (×4)"}, "along_the_path": {"before": {"eV_against_the_top_on_the_structures_mesh": -0.32, "parting_C7–H8_Å": 1.15, "bonded": "Rh to 5 Rh; C to 2 Rh; H to 1 Rh; C to 1 Rh (×2)"}, "top": {"eV_against_the_top_on_the_structures_mesh": 0.0, "parting_C7–H8_Å": 1.62, "bonded": "Rh to 5 Rh; C to 2 Rh; H to 1 Rh; C to 1 Rh (×2)"}, "after": {"eV_against_the_top_on_the_structures_mesh": -0.57, "parting_C7–H8_Å": 2.76, "bonded": "Rh to 5 Rh; C to 2 Rh; H to 2 Rh; C to 1 Rh (×2)"}}, "at_the_top": {"bonds_to_the_slab_Å": {"Rh1–Rh(s)": [2.67, 2.68, 2.71, 2.79, 2.82], "C7–Rh(s)": [2.06, 2.08], "H8–Rh(s)": [1.62], "C10–Rh(s)": [2.0], "C12–Rh(s)": [2.01]}, "own_bonds_Å": {"Rh1–C2": 2.21, "Rh1–C5": 2.27, "C2–C5": 1.41, "C5–C7": 1.47, "Rh1–C10": 1.99, "C10–O11": 1.19, "Rh1–C12": 2.0, "C12–O13": 1.19}, "bader_charge_e": -0.49, "bader_charges_e": {"Rh1": 0.31, "C2": -0.08, "C5": -0.07, "C7": -0.21, "C10": 0.8, "O11": -1.11, "C12": 0.81, "O13": -1.11}, "work_function_eV": {"the_layer_alone": 4.29, "with_it": 4.7}, "wavenumbers_cm-1": "805i 64 79 93 114 140 165 187 212 242 276 336 368 377 386 399 409 416 432 456 512 591 750 861 888 913 942 1084 1149 1205 1364 1467 1752 1774 1838 2932 3035 3039 3123", "to_the_nearest_spectators_Å": ["O11–H(l) 2.45", "C10–H(l) 2.47"], "structure_Å": "Rh1 0.00 0.00 0.90; C2 0.77 -0.68 2.85; H3 -0.05 -1.04 3.48; H4 1.38 0.12 3.28; C5 1.33 -1.55 1.89; H6 2.30 -1.29 1.45; C7 0.78 -2.85 1.54; H8 2.01 -3.91 1.61; H9 0.17 -3.32 2.34; C10 -1.78 0.03 1.77; O11 -2.21 0.26 2.86; C12 0.65 1.84 1.36; O13 0.72 2.56 2.30; Rh(s) -1.23 1.02 -1.42; Rh(s) 0.87 -0.70 -1.52; Rh(s) 1.18 1.90 -0.58; Rh(s) -2.59 -0.65 0.07; Rh(s) -0.53 -2.49 -0.02; Rh(s) 1.57 -4.08 0.05; H(l) -4.63 0.50 2.55; H(l) -3.64 -1.58 2.04"}}, "run_times": ["a search for a fragment's layers with the learned potential PET-MAD (152 atoms): 5,100 s on 16 vCPUs (AMD EPYC).", "anneals by molecular dynamics, and relaxations with a learned potential, and not DFT (88 atoms): 55 s on one shared H100.", "relaxations with a learned potential, and not DFT (88 atoms): 1 s on one shared H100.", "rev-vdW-DF2 relaxation of a slab in our DFT code, 4 runs (88 atoms): 121 to 348 s each on 16 vCPUs (AMD EPYC).", "rev-vdW-DF2 single point on a slab in our DFT code, with a search for lower electronic states, 4 runs (88 to 101 atoms): 31 to 556 s each on 16 vCPUs (AMD EPYC).", "a search for a fragment's poses with the learned potential PET-MAD (85 atoms): 1,250 s on 16 vCPUs (AMD EPYC).", "a search for a step's saddles with the learned potential PET-MAD, 2 runs (85 to 101 atoms): 718 to 883 s each on 16 vCPUs (AMD EPYC).", "a search for a fragment's poses among spectators with the learned potential PET-MAD (101 atoms): 1,125 s on 16 vCPUs (AMD EPYC).", "rev-vdW-DF2 search for a saddle and its ends in our DFT code, with the learned potential PET-MAD choosing the steps (101 atoms): 2,741 s on 16 vCPUs (Intel Xeon).", "r²SCAN+rVV10 single point on a slab in our DFT code, with a search for lower electronic states, 2 runs (88 to 101 atoms): 226 to 406 s each on 16 vCPUs (Intel Xeon).", "optB88-vdW single point on a slab in our DFT code, with a search for lower electronic states, 2 runs (88 to 101 atoms): 150 to 167 s each on 16 vCPUs (Intel Xeon).", "RPBE single point on a slab in our DFT code, with a search for lower electronic states, 2 runs (88 to 101 atoms): 38 to 41 s each on 16 vCPUs (AMD EPYC).", "rev-vdW-DF2 force constants of an adsorbate by finite differences in our DFT code, 3 runs (101 atoms): 463 to 690 s each on 16 vCPUs (AMD EPYC, Intel Xeon)."]}